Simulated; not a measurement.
{"formula": "Ca6CuIn5", "space_group": "Cmmm", "property": "optical response and colour of a metal", "method": {"name": "r²SCAN", "program": "dft", "known_error": "In our tests on 21 metals, its reflectance near 633 nm missed the measured one by 4 percentage points in the median, but by 19 to 28 in copper, TiN and AuAl₂, and in an earlier test by 38 in VN."}, "notes": ["The spectrum is that of independent particles, without local fields or spin–orbit coupling. The free electrons' damping isn't calculated, but taken as 0.1 eV. The transitions between bands are smeared by 0.1 eV, and their lifetimes, which would smooth peaks and dips, are left out.", "A reflectance is a flat surface's at normal incidence, and the colour is that of its mirror reflection in daylight. They and ε are means over polarisations. The film is free-standing and has that mean ε, and the sunlight is AM1.5G. The sphere is far smaller than the wavelength, and a value for a range is a mean over photon energy.", "The lowest plasmon is taken as the first energy at which ε₁ rises through zero with an ε₂ under 2, or under 5 if that zero is sharp. The strongest peak of energy loss can lie far higher. Over 8 eV ε₁ often grazes zero, so the plasmon can be many eV wide, and another zero could have counted. Its energy hasn't been tested against measurement."], "values": {"unscreened_plasma_energy_of_free_electrons_eV": 5.13, "least_unscreened_plasma_energy_over_polarisations_eV": 4.73, "polarisation_of_plasmon_and_onset": "along a", "lowest_plasmon_eV": 10.72, "interband_onset_eV": null, "reflectance_percent": {"450 nm": 55, "550 nm": 57, "633 nm": 60, "650 nm": 61}, "permittivity_at_633_nm": {"ε1": -6.9, "ε2": 12}, "interband_ε2": {"0.5 eV": 41, "0.75 eV": 19, "1 eV": 13, "1.25 eV": 13, "1.5 eV": 13, "2 eV": 11, "3 eV": 8.1, "5 eV": 4.8}, "plasmonic_quality_−ε1/ε2_at_633_nm": 0.58, "colour_CIELAB": {"L*": 80, "a*": 2, "b*": 2, "C*": 3}, "sunlight_absorbed_by_an_opaque_piece_percent": 33, "daylight_through_a_10_nm_film_percent": 36, "width_of_hyperbolic_range_eV": 0.0, "absorption_of_a_small_sphere_in_water_um2_per_um3": {"400 to 700 nm": 25, "700 to 1350 nm": 6.9}, "mean_interband_ε2_from_800_to_2500_nm": 17}, "structure": {"cell": {"a": 5.343, "b": 16.055, "c": 7.65}, "sites": [["Ca", "4k", 0, 0, 0.2388], ["Ca", "8n", 0, 0.3401, 0.2456], ["Cu", "2b", 0.5, 0, 0], ["In", "2c", 0.5, 0, 0.5], ["In", "4i", 0, 0.1724, 0], ["In", "4j", 0, 0.1702, 0.5]], "relaxed_in": "r²SCAN", "starting_structure": "a calculated one from the Alexandria database"}, "ground_state": {"method": "r²SCAN", "program": "dft", "energy_above_hull_meV_per_atom": 47, "magnetic_order": "none"}, "notes_on_the_results": {"notes": ["The free electrons' plasma energy is 5.13 eV (5.3 along a, 5.3 along b and 4.7 along c). The plasmon is given for light polarised along a, where the crystal conducts best. With the transitions between bands, the lowest plasmon lies at 10.72 eV, where that polarisation's ε₁ rises through zero and ε₂, with the free electrons' part, is 0.38.", "For light polarised along a, the ε₂ of the transitions between bands is already over 1 at 0.3 eV, the lowest energy that is looked at, so no onset is given. A clear window, in which it stays under 1 just above the plasmon, is looked for only where the plasmon lies under 5 eV.", "The absorption of a small sphere of it in water has no strong, clear peak between 0.5 and 5 eV, but rises to 101 μm² per μm³ by 5 eV. The sphere's plasmon needs ε₁ near −3.5 and a small ε₂."]}, "run_times": {"this_property": ["r²SCAN single point with independent-particle optics (12 atoms, 192 k-points, 96-point k-mesh for the optics, 194 bands, k·p interpolation between the k-points): 2.9 min on 4 vCPUs (AMD EPYC)."]}}